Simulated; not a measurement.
{"formula": "ZnCl2", "space_group": "I-42d", "property": "electric field gradients and quadrupole couplings", "method": {"name": "r²SCAN+rVV10", "program": "dft", "known_error": "In our tests on 74 crystals, 83 quadrupole couplings of various elements lay typically 10% from the measured ones, and within 25% four times in five, though small ones can be far off."}, "notes": ["The gradients are for atoms at rest. Vzz is the tensor's principal value of largest size. A coupling is the size of eQVzz/h, for the isotope's tabulated quadrupole moment Q (Stone, IAEA, INDC(NDS)-0833, 2021).", "The remaining notes are on the crystal's structure and ground state.", "The gap of a halide in r²SCAN+rVV10 is typically 25 to 35% too narrow, by our tests."], "caution": "Some of these results are doubtful; see the notes after them.", "values": {"sites": {"Zn": {"Vzz_1e21_V_per_m2": -0.194, "asymmetry": 0.0, "isotope": "67Zn", "quadrupole_coupling_size_MHz": 0.572, "highest_NQR_line_MHz": 0.172}, "Cl": {"Vzz_1e21_V_per_m2": -12.2, "asymmetry": 0.8, "Vzz_axis": "at 90° to its shortest bond (to Zn)", "isotope": "35Cl", "quadrupole_coupling_size_MHz": 24.1, "highest_NQR_line_MHz": 13.3}}}, "structure": {"cell": {"a": 5.287, "c": 10.303}, "sites": [["Zn", "4a", 0, 0, 0], ["Cl", "8d", 0.2503, 0.25, 0.125]], "relaxed_in": "r²SCAN+rVV10", "starting_structure": "a calculated one from the Materials Project"}, "ground_state": {"method": "r²SCAN+rVV10", "program": "dft", "energy_above_hull_meV_per_atom": 0, "magnetic_order": "none"}, "notes_on_the_results": {"notes": ["By Löwdin's projections, Cl's p orbital along the axis of Vzz holds 1.98 electrons, and the two across it 1.83 each on average. These counts move charge from anions to cations, so they compare only between sites with like neighbours, and to about 0.03 electron. In our tests an imbalance of under 0.2 electron followed the gradient poorly.", "Where the asymmetry is near 1, Vzz's sign and axis say little."]}, "run_times": {"this_property": ["r²SCAN+rVV10 single point with electric field gradients (6 atoms, 245 k-points): 10 s on 4 vCPUs (AMD EPYC).", "r²SCAN+rVV10 single point (6 atoms, 245 k-points): 9 s on 4 vCPUs (AMD EPYC).", "Together these used 76 vCPU-seconds."]}}